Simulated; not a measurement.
{"formula": "ZnSO4", "space_group": "Cmcm", "property": "electric field gradients and quadrupole couplings", "method": {"name": "r²SCAN", "program": "dft", "known_error": "In our tests on 74 crystals, 83 quadrupole couplings of various elements lay typically 10% from the measured ones, and within 25% four times in five, though small ones can be far off."}, "notes": ["The gradients are for atoms at rest. Vzz is the tensor's principal value of largest size. A coupling is the size of eQVzz/h, for the isotope's tabulated quadrupole moment Q (Stone, IAEA, INDC(NDS)-0833, 2021). A site's number counts its element's sites in the structure's order.", "The remaining notes are on the crystal's structure and ground state.", "The gap in r²SCAN is typically 20 to 30% too narrow, by our tests."], "values": {"sites": {"Zn": {"Vzz_1e21_V_per_m2": -4.77, "asymmetry": 0.17, "Vzz_axis": "towards a neighbouring O", "isotope": "67Zn", "quadrupole_coupling_size_MHz": 14.1, "highest_NQR_line_MHz": 4.2}, "S": {"Vzz_1e21_V_per_m2": 0.74, "asymmetry": 0.56, "isotope": "33S", "quadrupole_coupling_size_MHz": 1.24, "highest_NQR_line_MHz": 0.654}, "O1": {"Vzz_1e21_V_per_m2": 14.3, "asymmetry": 0.3, "isotope": "17O", "quadrupole_coupling_size_MHz": 8.87, "highest_NQR_line_MHz": 2.62}, "O2": {"Vzz_1e21_V_per_m2": 14.4, "asymmetry": 0.37, "isotope": "17O", "quadrupole_coupling_size_MHz": 8.94, "highest_NQR_line_MHz": 2.61}}}, "structure": {"cell": {"a": 5.22, "b": 7.867, "c": 6.483}, "sites": [["Zn", "4a", 0, 0, 0], ["S", "4c", 0, 0.3501, 0.25], ["O", "8f", 0, 0.2488, 0.0612], ["O", "8g", 0.2328, 0.4621, 0.25]], "relaxed_in": "r²SCAN", "starting_structure": "a calculated one from the Alexandria database"}, "ground_state": {"method": "r²SCAN", "program": "dft", "energy_above_hull_meV_per_atom": 0, "magnetic_order": "none"}, "run_times": {"this_property": ["r²SCAN single point with electric field gradients (12 atoms, 320 k-points): 10 s on 4 vCPUs (AMD EPYC)."]}}